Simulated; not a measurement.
{"formula": "MgHf5Zn6", "space_group": "Immm", "property": "orbital make-up of the electronic states", "method": {"name": "r²SCAN, with Löwdin's projections of the states", "program": "our DFT code", "known_error": "In our tests on 61 crystals, our DFT code and VASP agreed within 0.05 eV on a centre and 1 point on a share nine times in ten, but another choice of orbitals often changes a share by 10 to 60% of itself, and typically moves a centre by 0.1 eV, or by 0.3 for an early metal's d and 0.7 for a metal's p."}, "notes": ["Our DFT code projects the states on free atoms' orbitals, made orthogonal by Löwdin's method, and our own script averages over energy, so counts and shares are approximate.", "A shell's centre is the mean energy of the middle 80% of its filled states, over all its element's atoms, and its marks are the means around their 10% and 90% points. Its count includes its share of the bonds, so a formally empty shell has one too.", "In our tests against measurement (in arXiv:1505.05245 and arXiv:2007.11150), r²SCAN put the d states of Zn and Cd 1.6 to 3.2 eV too high.", "Energies are from the Fermi level, and states are counted down to −17 eV. A shell may have gaps between its marks, so its centre is a mean and needn't be a level. Weight in a distant band can pull a mark far out, and the centre too.", "Densities of states are of both spins, and are converged to about 5%, except beside narrow peaks and in dips. Those at the Fermi level are averaged over about 0.1 eV, so beside a steep edge they take in its tail.", "The rest of the states lies in shells that aren't named, such as most elements' outer s, or in no orbital, as between the atoms. Most metals' empty p shells aren't projected on, so their neighbours' counts and shares take in part of that weight.", "These states are calculated without spin–orbit coupling, which would split Hf 5d."], "structure": {"cell": {"a": 4.575, "b": 6.627, "c": 13.873}, "sites": [["Mg", "2a", 0, 0, 0], ["Hf", "2d", 0.5, 0, 0.5], ["Hf", "4i", 0, 0, 0.3343], ["Hf", "4j", 0.5, 0, 0.1652], ["Zn", "4h", 0, 0.2589, 0.5], ["Zn", "8l", 0, 0.2457, 0.1654]], "relaxed_in": "r²SCAN", "starting_structure": "a calculated one from the Alexandria database"}, "values": {"filled_shells": {"Hf 5d": {"electrons_per_atom": 3.7, "centre_eV": -1.99, "lower_mark_eV": -5.5, "upper_mark_eV": -0.3}, "Zn 3d": {"electrons_per_atom": 9.9, "centre_eV": -7.45, "lower_mark_eV": -7.6, "upper_mark_eV": -7.2}}, "states_at_the_fermi_level_per_eV_per_atom": 0.52, "mean_states_per_eV_per_atom_in_ranges_from_the_fermi_level": {"−1.5 to 0 eV": 0.62, "−0.3 to 0 eV": 0.57, "0 to 0.3 eV": 0.39, "0 to 1.5 eV": 0.49}, "shares_at_the_fermi_level_percent": {"Hf 5d": 81, "Zn 3d": 1, "the rest": 18}, "states_at_the_fermi_level_per_eV_per_atom_of_its_element": {"Hf 5d": 1.01, "Zn 3d": 0.015}}, "ground_state": {"method": "r²SCAN", "program": "our DFT code", "energy_above_hull_meV_per_atom": 34, "magnetic_order": "none"}, "notes_on_the_results": {"notes": ["Within 1.5 eV of the Fermi level the density of states, per eV and atom and averaged over about 0.1 eV, is highest (0.85) at −0.65 eV. It stays above half of that from −2.48 to +0.08 eV, which reaches beyond those 1.5 eV. Within 1.5 eV of the Fermi level it is lowest (0.30) at +0.40 eV."]}, "run_times": {"this_property": ["Our DFT code, r²SCAN single point with density of states (12 atoms, 8×8×8 k-mesh, 15×15×15 k-mesh for the density of states): 89 s on 16 vCPUs (Intel Xeon)."]}}